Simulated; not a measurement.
{"formula": "Ru3IrO8", "space_group": "Immm", "property": "band gap", "method": {"name": "HSE06, without phonons or spin–orbit coupling", "program": "dft", "known_error": "In our one test on a magnet of a 4d or 5d metal HSE06's gap was about 2 eV wider than the measured one, and in 44 magnetic insulators of 3d metals it missed by 0.7 eV on average."}, "notes": ["The least direct gap is taken within one spin.", "HSE06 with spin–orbit coupling isn't set up here for magnets.", "Spin–orbit coupling, which is left out, may change this gap.", "An atomic sphere holds only a third to three quarters of a 4d or 5d ion's spin.", "Coordinates of k are in the reciprocal axes of the conventional cell.", "The remaining notes are on the crystal's structure and ground state.", "Without a U, r²SCAN can turn an insulating oxide or halide with moments into a metal.", "The magnetic orders were compared without spin–orbit coupling, which is strong on Ru, and can change which is lowest.", "r²SCAN can give a metal moments that are too large, or that the real one lacks, and can choose the wrong order."], "caution": "Some of these results are doubtful; see the notes after them.", "values": {"band_gap_eV": 0.21, "gap_type": "indirect", "valence_top_at": "zone-boundary point k = (0, 1, 0)", "conduction_bottom_at": "Γ", "least_direct_gap_eV": 0.25, "least_direct_gap_at": "zone-boundary point k = (0, 1, 0)", "band_gap_with_spin_orbit_eV": null, "sizes_of_the_largest_moments_within_atomic_spheres_μB": {"Ru": 1.07, "Ir": 0.4}}, "structure": {"cell": {"a": 6.259, "b": 6.347, "c": 6.341}, "sites": [["Ru", "2a", 0, 0, 0], ["Ru", "4f", 0.2507, 0.5, 0], ["Ir", "2b", 0, 0.5, 0.5], ["O", "4i", 0, 0, 0.3058], ["O", "4j", 0.5, 0, 0.3061], ["O", "8n", 0.2496, 0.1941, 0]], "relaxed_in": "r²SCAN", "starting_structure": "an ordered model of a disordered alloy, made by putting other elements into a structure from the Materials Project or the Crystallography Open Database and relaxing it with the learned potential PET-OMat"}, "ground_state": {"method": "r²SCAN", "program": "dft", "energy_above_hull_meV_per_atom": 0, "band_gap_eV": 0.0, "band_gap_with_spin_orbit_eV": 0.0, "magnetic_order": "ferrimagnetic"}, "notes_on_the_results": {"notes": ["Both edges belong to the minority spin.", "HSE06's run for the gap ends with other moments than the ground state's: the net moment per formula unit goes from 0.50 to 1.00 μB.", "HSE06 can hold up moments and open a false gap in a compound of a 4d or 5d metal that is really a metal, as many ruthenates and molybdates are."]}, "run_times": {"this_property": ["HSE06 single point with band energies, 3 runs (12 atoms, 108 k-points, spin-polarised): from 50 s (bands at 8 k-points) to 86 s (bands at 4 k-points) on 16 vCPUs, summing to 3.6 min.", "PBEsol+U single point, 6 runs (12 atoms, 3×3×3 k-mesh, spin-polarised): 4 to 10 s each on 4 vCPUs, summing to 39 s.", "PBEsol+U search for the lowest filling of the orbitals (12 atoms, 3×3×3 k-mesh, spin-polarised, light settings): 25 s on 4 vCPUs (AMD EPYC 9R45).", "HSE06 single point with band energies (12 atoms, 108 k-points, bands at 8 k-points, spin-polarised): 2.5 min on 16 vCPUs (AMD EPYC).", "Together these used 1.7 vCPU-hours."]}}